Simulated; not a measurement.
{"material": "amorphous SiO₂", "defect": "Au in place of Si", "method": "These results are calculated by density functional theory, in the hybrid HSE06 unless a key names another functional. The film is modelled by 6 periodic cells, with no surface, which were chosen from 12 for a low energy, a wide gap and few dangling bonds. First the learned potential PET-MAD-S 1.6 quenched them from the melt at about 80 K/ps, with springs to keep hot anions from pairing. r²SCAN then aged each by keeping whichever of over 100 local disturbances lowered it, and r²SCAN+rVV10 relaxed it to zero stress. Plain r²SCAN then relaxed its atoms once more. Each site is a random Si atom of a cell. The film only relaxes about the defect, and isn't melted or annealed with it, so an impurity that was there during growth may be bonded otherwise. Our plane-wave PAW DFT code relaxed each charge at fixed volume and spin, first in r²SCAN (500 eV) from distorted starts and from the neighbouring charges' structures, and then in HSE06 (450 eV) from the best of those, at the k-point (¼, ¼, ¼), with Γ too for the band edges. Spin–orbit coupling and zero-point motion are left out. Charged cells have Kumagai and Oba's correction, and vertical levels that of Gake et al., both in our own code, with the film's dielectric constants from perturbation theory in r²SCAN, at Γ in one to three of its cells.", "known_error": "In our tests, mostly on vacancies, H and main-group guests in oxides and nitrides, a site's thermodynamic level in HSE06 moved by 0.05 eV in VASP at the same structures (root mean square), by 0.2 in a cell four times as large, and by 0.2 with 60% more starts, which moved a mean of six sites by 0.1. Most hardly moved, and a few by 1 eV or more. Those starts moved HSE06's vertical levels by 0.4 eV, and formation energies in both HSE06 and r²SCAN by 0.2, apart from two sites in Si₃N₄. Where we compared them, HSE06's gaps of such cells lay from about 1.5 eV under measured ones (SiO₂ and AlN) to about 1 over (Nb₂O₅), so whether a level near an edge is in a real film's gap isn't settled.", "check_against_measurements": "In HSE06, eleven vertical levels in amorphous oxides were 0.9 eV from measured absorption, photoemission and detrapping energies (root mean square), which misses our bar of 0.6, though an absorption also has the attraction that these leave out. The error in a change was 1.2 eV, against 2.1 for predicting none. HSE06's thermodynamic levels in two silicate glasses failed against redox potentials in melts: under 80% of pairs were in order, and changes were worse than predicting none. A melt compensates each charge and these cells don't, and the errors follow the defect's charge, by about 1 eV for each unit.", "warnings": ["Some of these results are doubtful; see the notes after them."], "definitions": "A level is the Fermi level at which two relaxed charges are equal in energy, whatever barrier lies between them. A vertical level keeps the atoms of its first charge, and has no attraction between electron and hole. Each method's edges are its own highest filled and lowest empty levels of the same cell with nothing added. They can be tail states, and they and the film's own traps can lie on the miscoordinated atoms that a fast quench leaves. U is the level at which a charge gains an electron less that at which it loses one. It is given only at sites where every carrier is on or beside the defect, and the spin on the Au changes in both steps with no bond between anions made or broken, so its mean needn't be the difference of the mean levels. A carrier counts as spread if under about half of it lies in a sphere of 15 atoms' volume. So small a cell can't hold a shallow, hydrogen-like state. A state with no unpaired electron is spin-restricted. Each method has its own state of each charge, which is the lowest that it found, except that one with a spread carrier has to be 0.7 eV lower to count, and one with a carrier trapped elsewhere 0.5 eV. Charges that weren't tried can be lower, as the film itself can trap further carriers. A bond is any contact within 0.45 Å of the covalent radii's sum that no third atom bridges at over 80°. Formation energies have the Fermi level at the method's own valence edge, and exchange atoms with fcc Au and Si. They leave out what the glass itself gained, where undoing the defect shows a gain. If the Au held all the change, its formal valence would be the charge plus 4. An atom's spin or share is that in its Voronoi cell.", "charges_tried": ["0", "−1", "−2"], "charges_left_out_as_too_large_for_the_cell": ["−3"], "site": "5 of 6", "place_angstrom": [1.17, 6.89, 5.38], "bonds_of_the_Si_that_was_there_in_r2scan": "O at 1.61, O at 1.61, O at 1.62, O at 1.62 Å", "the_host_cells_atoms_by_number_of_bonds_in_r2scan": {"O": {"2": 72}, "Si": {"4": 36}}, "structure_before_relaxing_made_from_the_r2scan_host": {"lattice_angstrom": [[11.877, -0.06, -0.297], [-0.068, 11.385, -0.465], [-0.317, -0.476, 11.243]], "positions_angstrom": {"O1": [5.76, 6.25, 10.24], "O2": [6.48, -0.36, 7.38], "O3": [9.84, 4.15, 0.96], "O4": [4.8, 6.81, 7.69], "O5": [5.25, 3.54, -0.12], "O6": [11.4, 9.49, 7.95], "O7": [1.22, 1.02, 10.57], "O8": [0.94, 4.47, 8.99], "O9": [3.06, 2.71, 9.34], "O10": [4.76, 6.53, 3.7], "O11": [6.75, 5.13, 1.15], "O12": [8.39, 1.08, 6.36], "O13": [3.46, 5.29, 9.33], "O14": [11.2, 0.19, 5.59], "O15": [4.84, 10.05, 8.8], "O16": [8.43, 9.53, -0.23], "O17": [0.31, 7.93, 6.27], "O18": [10.52, 5.15, 7.31], "O19": [1.69, 4.62, 3.09], "O20": [1.73, 10.85, 5.32], "O21": [11.64, 9.66, 3.37], "O22": [7.74, 4.56, 10.16], "O23": [7.79, 10.16, 4.8], "O24": [3.38, 1.71, 6.04], "O25": [1.14, 8.69, 1.66], "O26": [3.09, -0.08, 7.99], "O27": [7.16, 10.96, 9.42], "O28": [11.54, 10.78, 1.01], "O29": [11.13, 3.67, 3.34], "O30": [5.88, 9.14, 3.41], "O31": [1.48, 3.14, 5.09], "O32": [8.21, 7.13, 0.59], "O33": [2.55, 6.49, 1.58], "O34": [5.38, 1.32, 9.15], "O35": [4.0, 4.14, 4.92], "O36": [0.9, 0.68, 3.74], "O37": [10.39, 8.42, 1.27], "O38": [9.08, 2.22, 2.79], "O39": [0.43, 2.06, 1.6], "O40": [10.5, 5.2, 9.89], "O41": [5.85, 4.47, 8.34], "O42": [8.43, 3.48, 5.41], "O43": [0.14, 6.98, 8.76], "O44": [8.76, 6.06, 5.4], "O45": [2.18, 11.55, 1.0], "O46": [9.72, 10.61, 9.69], "O47": [0.37, 5.49, 5.24], "O48": [2.37, 10.06, 9.78], "O49": [11.27, 2.87, 10.47], "O50": [2.61, 6.65, 6.09], "O51": [4.87, 4.12, 2.52], "O52": [2.78, 4.05, 7.15], "O53": [8.74, 4.79, 3.16], "O54": [9.83, 7.63, 7.18], "O55": [2.08, 3.88, 0.6], "O56": [8.58, 0.67, 0.89], "O57": [3.46, 8.61, 2.96], "O58": [8.94, 10.24, 7.17], "O59": [8.21, 9.15, 2.38], "O60": [2.93, 8.65, 7.65], "O61": [7.23, 0.16, 3.11], "O62": [4.5, 8.36, 5.51], "O63": [6.49, 4.88, 4.53], "O64": [12.04, 5.45, 0.88], "O65": [10.86, 0.6, 8.24], "O66": [10.53, 2.55, 6.63], "O67": [8.22, 3.13, 7.99], "O68": [8.02, 5.79, 7.86], "O69": [1.38, 7.4, 3.87], "O70": [1.12, 1.52, 7.31], "O71": [4.06, 1.26, -0.15], "O72": [6.72, 2.42, 1.75], "Si73": [2.38, 0.64, 6.76], "Si74": [8.08, 4.83, 4.62], "Si75": [5.0, 4.93, 3.92], "Si76": [8.91, 2.57, 6.63], "Si77": [0.38, 11.02, 4.43], "Si78": [1.68, 5.13, 1.58], "Si79": [2.34, -0.01, 11.17], "Si80": [4.96, 5.73, 8.9], "Si81": [11.41, 1.22, 6.86], "Si82": [0.97, 2.71, 0.21], "Si83": [2.16, 7.78, 2.51], "Si84": [0.64, 4.23, 4.26], "Si85": [2.52, 4.12, 8.73], "Si86": [3.27, 9.99, 8.44], "Si87": [7.87, 1.35, 2.16], "Si88": [11.62, 9.34, 1.76], "Si89": [11.41, 7.98, 7.39], "Si90": [5.91, 3.77, 1.33], "Si91": [10.19, 10.55, 8.15], "Si92": [8.62, 11.03, -0.79], "Si93": [7.47, 4.44, 8.57], "Si94": [5.99, -0.18, 8.91], "Si95": [4.7, 8.15, 3.91], "Si96": [9.28, 6.15, 6.92], "Si97": [3.75, 7.59, 6.74], "Si98": [-0.37, 5.43, 8.9], "Si99": [9.73, 3.69, 2.53], "Si100": [0.83, 0.6, 2.14], "Si101": [4.27, 1.99, 10.14], "Si102": [7.25, 6.03, -0.09], "Si103": [7.87, 10.96, 6.2], "Si104": [8.8, 8.56, 1.0], "Si105": [10.65, 4.21, 11.17], "Si106": [7.23, 10.04, 3.3], "Si107": [2.95, 3.27, 5.77], "Au108": [1.17, 6.89, 5.38]}}, "gap_in_hse06_ev": 7.45, "gap_in_r2scan_ev": 6.3, "levels": [{"charges": "0/−1", "above_valence_edge_in_hse06_ev": 2.56, "below_conduction_edge_in_hse06_ev": 4.89, "above_valence_edge_in_r2scan_ev": 1.83, "notes_on_hse06": ["Here the spin changes on the atoms beside the Au, and hardly on the Au itself."]}, {"charges": "−1/−2", "above_valence_edge_in_hse06_ev": 5.26, "below_conduction_edge_in_hse06_ev": 2.19, "above_valence_edge_in_r2scan_ev": 4.44}], "vertical_levels": [{"from_charge": "0", "to_charge": "−1", "above_valence_edge_in_hse06_ev": 4.86, "below_conduction_edge_in_hse06_ev": 2.59}, {"from_charge": "−1", "to_charge": "0", "above_valence_edge_in_hse06_ev": 1.34, "below_conduction_edge_in_hse06_ev": 6.11}, {"from_charge": "−1", "to_charge": "−2", "above_valence_edge_in_hse06_ev": 7.81, "below_conduction_edge_in_hse06_ev": -0.36, "notes_on_hse06": ["Here it lies within the conduction band."]}, {"from_charge": "−2", "to_charge": "−1", "above_valence_edge_in_hse06_ev": 3.05, "below_conduction_edge_in_hse06_ev": 4.4}], "states_in_hse06": [{"charge": "0", "unpaired_electrons": 1, "carriers": "on or beside the defect", "lowest_of_the_charges_tried_at_fermi_levels": "below 2.56 eV", "formation_energy_in_r2scan_ev": 12.07, "bonds_of_the_added_Au": "O at 1.94, O at 1.95, O at 1.96, O at 2.25 Å", "atoms_with_most_spin": [{"atom": "O47", "spin": 0.84, "from_the_added_atom_angstrom": 2.6, "bonds": "Si at 1.65 Å"}], "other_minima": [{"uncorrected_energy_over_this_in_hse06_ev": 0.3, "unpaired_electrons": 1}, {"uncorrected_energy_over_this_in_hse06_ev": 1.21, "unpaired_electrons": 3}], "unpaired_electrons_tried_in_either_method": [1, 3], "starts": {"HSE06": 6, "r²SCAN": 11}, "largest_force_ev_per_angstrom": 0.046, "relaxed_positions_of_atoms_that_moved_over_0.15_angstrom": {"O1": [5.76, 6.4, 10.24], "O4": [4.61, 6.84, 7.69], "O6": [10.98, 9.3, 8.68], "O7": [1.14, 0.93, 10.47], "O10": [5.07, 6.58, 3.58], "O12": [8.29, 1.1, 6.51], "O13": [3.52, 5.28, 9.5], "O16": [8.89, 9.57, -0.13], "O17": [0.37, 8.89, 6.76], "O19": [1.72, 4.37, 2.91], "O20": [1.94, 11.02, 5.3], "O21": [12.05, 9.44, 3.57], "O22": [7.77, 4.75, 10.17], "O24": [3.33, 1.99, 5.97], "O25": [1.16, 8.46, 1.65], "O26": [3.2, 0.13, 7.98], "O27": [7.09, 10.59, 9.5], "O28": [11.52, 10.56, 1.21], "O29": [11.15, 3.5, 3.26], "O30": [5.86, 9.26, 3.5], "O31": [1.38, 3.65, 5.26], "O32": [8.12, 7.26, 0.7], "O33": [2.66, 6.28, 1.36], "O34": [5.49, 1.25, 9.33], "O35": [3.96, 4.42, 4.92], "O37": [10.39, 8.26, 1.67], "O39": [0.3, 1.86, 1.49], "O41": [5.91, 4.65, 8.34], "O45": [2.08, 11.4, 0.88], "O46": [9.57, 11.14, 9.8], "O47": [-0.15, 5.79, 4.42], "O48": [2.27, 10.06, 9.63], "O50": [2.26, 6.77, 6.26], "O52": [2.93, 4.24, 7.25], "O54": [9.97, 7.63, 6.99], "O55": [2.03, 3.68, 0.46], "O56": [8.18, 0.59, 0.97], "O57": [3.59, 8.49, 2.71], "O58": [8.92, 10.29, 7.32], "O59": [8.18, 9.33, 2.41], "O60": [2.97, 8.86, 7.45], "O61": [7.15, 0.29, 3.34], "O62": [4.35, 8.22, 5.38], "O65": [11.11, 0.35, 8.2], "O66": [10.5, 2.42, 6.78], "O68": [8.16, 5.88, 7.84], "O69": [1.79, 6.94, 3.71], "O72": [6.68, 2.53, 1.9], "Si73": [2.47, 0.86, 6.74], "Si77": [0.56, 11.04, 4.46], "Si78": [1.72, 4.96, 1.42], "Si82": [0.86, 2.58, 0.13], "Si83": [2.33, 7.56, 2.33], "Si84": [0.59, 4.36, 4.05], "Si86": [3.25, 10.12, 8.34], "Si87": [7.75, 1.39, 2.28], "Si88": [11.72, 9.11, 1.91], "Si89": [11.38, 8.14, 7.63], "Si91": [10.11, 10.61, 8.37], "Si93": [7.52, 4.6, 8.58], "Si97": [3.6, 7.61, 6.69], "Si100": [0.78, 0.46, 2.1], "Si104": [8.87, 8.6, 1.16], "Si106": [7.21, 10.14, 3.42], "Si107": [2.91, 3.58, 5.8], "Au108": [1.11, 7.96, 5.22]}}, {"charge": "−1", "unpaired_electrons": 0, "carriers": "on or beside the defect", "lowest_of_the_charges_tried_at_fermi_levels": "above 2.56 eV and below 5.26 eV", "formation_energy_in_r2scan_ev": 13.89, "correction_included_in_hse06_ev": 0.25, "bonds_of_the_added_Au": "O at 1.94, O at 1.94, O at 1.95, O at 1.98 Å", "other_minima": [{"uncorrected_energy_over_this_in_hse06_ev": 0.96, "unpaired_electrons": 2}], "unpaired_electrons_tried_in_either_method": [0, 2], "starts": {"HSE06": 2, "r²SCAN": 23}, "largest_force_ev_per_angstrom": 0.036, "relaxed_positions_of_atoms_that_moved_over_0.15_angstrom": {"O2": [6.64, -0.08, 7.56], "O4": [4.85, 6.97, 7.85], "O5": [4.97, 3.61, 0.05], "O7": [1.09, 0.78, 10.34], "O10": [5.17, 6.39, 3.23], "O11": [6.8, 4.98, 1.13], "O12": [8.49, 1.14, 6.25], "O14": [11.34, 0.38, 5.42], "O15": [4.98, 10.36, 8.93], "O16": [8.7, 9.48, -0.18], "O17": [-0.24, 7.61, 6.45], "O19": [1.58, 4.06, 2.8], "O20": [1.84, 11.0, 5.36], "O21": [11.8, 9.57, 3.55], "O23": [7.63, 10.25, 4.85], "O24": [3.23, 2.01, 5.79], "O25": [1.06, 8.01, 2.13], "O26": [3.35, 0.32, 7.89], "O27": [7.28, 11.07, 9.64], "O28": [11.79, 10.25, 1.05], "O29": [11.04, 3.43, 3.26], "O31": [1.31, 3.75, 5.21], "O33": [2.63, 6.05, 1.38], "O34": [5.55, 1.55, 9.37], "O35": [3.99, 4.39, 4.88], "O36": [1.14, 0.46, 3.56], "O37": [10.35, 8.21, 1.58], "O38": [8.78, 2.34, 2.88], "O39": [0.33, 1.58, 1.4], "O40": [10.39, 4.96, 9.86], "O42": [8.59, 3.64, 5.5], "O43": [0.02, 6.94, 9.05], "O44": [8.8, 6.25, 5.47], "O45": [2.23, 11.26, 0.69], "O47": [-0.12, 5.85, 4.14], "O48": [2.46, 10.05, 9.36], "O49": [11.04, 2.59, 10.47], "O50": [2.47, 7.03, 6.73], "O51": [5.18, 3.81, 2.72], "O52": [2.86, 4.24, 7.16], "O54": [9.61, 7.62, 7.68], "O55": [1.94, 3.51, 0.35], "O56": [8.82, 0.55, 1.1], "O57": [3.57, 8.3, 2.72], "O60": [3.65, 9.22, 7.06], "O62": [4.67, 7.79, 5.28], "O63": [6.55, 4.92, 4.75], "O64": [12.04, 5.2, 0.72], "O65": [10.98, 0.52, 8.1], "O68": [7.91, 5.68, 7.78], "O69": [2.41, 6.39, 3.94], "O70": [1.16, 1.68, 7.27], "O71": [3.93, 1.26, -0.33], "O72": [6.71, 2.2, 1.36], "Si73": [2.45, 0.9, 6.68], "Si74": [8.16, 4.97, 4.71], "Si75": [5.18, 4.91, 3.91], "Si77": [0.53, 11.04, 4.39], "Si78": [1.66, 4.75, 1.36], "Si79": [2.31, -0.14, 10.88], "Si82": [0.79, 2.38, 0.06], "Si83": [2.39, 7.2, 2.54], "Si84": [0.47, 4.36, 3.95], "Si86": [3.56, 10.3, 8.18], "Si88": [11.7, 8.95, 2.03], "Si89": [11.24, 7.88, 7.64], "Si92": [8.79, 11.02, -0.68], "Si94": [6.17, 0.07, 9.1], "Si95": [4.82, 7.92, 3.68], "Si97": [3.91, 7.67, 6.71], "Si100": [0.94, 0.22, 1.98], "Si105": [10.55, 3.99, 11.14], "Si107": [2.85, 3.6, 5.7]}}, {"charge": "−2", "unpaired_electrons": 1, "carriers": "on or beside the defect", "lowest_of_the_charges_tried_at_fermi_levels": "above 5.26 eV", "formation_energy_in_r2scan_ev": 18.33, "correction_included_in_hse06_ev": 1.25, "bonds_of_the_added_Au": "O at 1.98, O at 2.04, O at 2.16 Å", "atoms_with_most_spin": [{"atom": "Au108", "spin": 0.58}, {"atom": "O50", "spin": 0.21, "from_the_added_atom_angstrom": 2.2, "bonds": "Si at 1.58, Au at 2.16 Å"}], "other_minima": [{"uncorrected_energy_over_this_in_hse06_ev": 0.38, "unpaired_electrons": 1}], "unpaired_electrons_tried_in_either_method": [1], "starts": {"HSE06": 2, "r²SCAN": 17}, "largest_force_ev_per_angstrom": 0.024, "relaxed_positions_of_atoms_that_moved_over_0.15_angstrom": {"O6": [10.85, 9.3, 8.81], "O10": [5.04, 6.56, 3.79], "O16": [8.8, 9.67, -0.12], "O17": [0.35, 8.85, 6.92], "O20": [1.85, 11.0, 5.22], "O21": [11.85, 9.64, 3.44], "O25": [1.44, 8.91, 1.2], "O27": [7.02, 10.61, 9.48], "O28": [11.53, 10.49, 1.13], "O29": [11.32, 3.45, 3.12], "O31": [1.55, 3.34, 5.09], "O32": [8.17, 7.29, 0.59], "O33": [2.57, 6.38, 1.27], "O35": [4.14, 4.2, 4.99], "O37": [10.46, 8.25, 1.46], "O39": [0.19, 1.78, 1.39], "O42": [8.61, 3.47, 5.47], "O43": [0.09, 6.98, 8.92], "O46": [9.47, 11.25, 9.73], "O47": [-0.03, 5.52, 4.89], "O53": [8.93, 4.69, 3.17], "O55": [2.0, 3.69, 0.64], "O56": [8.12, 0.75, 0.89], "O57": [3.39, 8.32, 2.94], "O61": [7.17, 0.22, 3.26], "O63": [6.64, 4.72, 4.45], "O64": [12.02, 5.32, 0.8], "O65": [11.16, 0.28, 8.19], "O66": [10.5, 2.39, 6.9], "O69": [0.76, 7.55, 2.94], "O72": [6.7, 2.59, 2.04], "Si74": [8.23, 4.76, 4.6], "Si82": [0.88, 2.57, 0.17], "Si83": [2.12, 7.74, 2.1], "Si87": [7.77, 1.4, 2.3], "Si88": [11.9, 8.95, 1.89], "Si89": [11.32, 8.16, 7.77], "Si91": [10.07, 10.63, 8.37], "Si92": [8.52, 11.13, -0.7], "Si99": [9.86, 3.56, 2.47], "Si100": [0.71, 0.4, 2.07], "Si104": [8.95, 8.62, 1.1], "Au108": [0.57, 7.2, 5.74]}}], "notes_on_the_results": {"warnings": ["HSE06 often shares a hole between two O in silica, as at five of our six sites of Al there, where spin resonance finds it on one."]}}